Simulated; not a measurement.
{"formula": "Ag2HgSiSe2S2", "space_group": "Fmm2", "property": "second-order optical susceptibility", "method": {"name": "r²SCAN perturbation theory to third order, for the electrons at low frequency with the ions held", "program": "The DFT code, with our own scripts for the figures over directions", "known_error": "The error of these figures isn't known, since our tests against measurement counted no such run."}, "notes": ["The response has local fields but no excitons, and keeps r²SCAN's own gap, which is about 0.4 eV on its k-mesh, though a mesh can miss the band edges.", "A direction in square brackets is a lattice vector's.", "The values leave out spin–orbit coupling.", "The remaining notes are on the crystal's structure and ground state.", "r²SCAN puts Cu's and Ag's filled d levels too high, so such a compound's gap is typically 0.6 to 1.1 eV too narrow, and can close."], "caution": "Some of these results are doubtful; see the notes after them.", "values": {"powder_d_pm_per_V": null, "largest_d_with_pump_and_harmonic_polarised_alike_pm_per_V": null}, "structure": {"cell": {"a": 8.013, "b": 8.198, "c": 11.757}, "sites": [["Ag", "8b", 0.25, 0.25, 0], ["Hg", "4a", 0, 0, 0.2456], ["Si", "4a", 0, 0, 0.7285], ["Se", "8c", 0, 0.2166, 0.8525], ["S", "8d", 0.2166, 0, 0.6229]], "relaxed_in": "r²SCAN", "starting_structure": "a calculated one from the Open Quantum Materials Database"}, "ground_state": {"method": "r²SCAN", "program": "dft", "energy_above_hull_meV_per_atom": 41, "magnetic_order": "none"}, "notes_on_the_results": {"notes": ["This run failed a check, so its figures are only in these notes, as calculated, and aren't given as values. In r²SCAN the least direct gap is only 0.67 eV, under our limit of 0.7 eV, below which a response of third order depends strongly on the gap, and may not be converged.", "d = χ⁽²⁾/2 in pm/V, with x, y and z along a, b and c: d₃₂ = +45.7, d₃₁ = −27.8, d₃₃ = +9.99, and symmetry gives the rest.", "Kurtz and Perry's root mean square over orientations, as for a powder, is 32.9 pm/V. With the pump and its harmonic polarised alike, d reaches 54.7 pm/V, along [021].", "The electrons' refractive index at low frequency is 2.727 for light polarised along a, 2.998 along b and 2.682 along c. Miller's ratio, the powder's d over the cube of the mean susceptibility of 6.87, is 0.101 pm/V. The run bounds its own numerical error at 0.06 pm/V in an entry of d.", "A polar vibration, at 11 cm⁻¹, is too near zero to tell whether the crystal would distort."]}, "run_times": {"this_property": ["r²SCAN DFPT Raman tensors and χ⁽²⁾ with their ground state (8 atoms, 4×4×4 k-mesh, 7×7×7 k-mesh for the density and further k-points of its own for the field's response): 12 min on 16 vCPUs (AMD EPYC)."]}}